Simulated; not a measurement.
{"formula": "NaNdS2", "space_group": "R-3m", "property": "Bader charges", "method": {"name": "r²SCAN, with Bader's analysis of the density", "program": "our DFT code", "known_error": "In our tests on ten compounds of lanthanides with 4f in the core, our DFT code's charge on the lanthanide was 0.03 to 0.08 e higher than VASP's, and no other element's differed by more."}, "notes": ["A Bader charge is not an oxidation state: in a salt it's usually smaller, and in an alloy it also counts how the atoms share the space.", "Our own script averages the atoms' charges, and gives any maximum of the density on a bond between two like atoms of a non-metal or metalloid to those atoms.", "The remaining notes are on the crystal's structure and ground state.", "Nd is calculated as trivalent, with its 4f electrons held in the core, so their moment and levels are left out. Its PAW file is pslibrary's, regenerated with an added f projector that was set by agreement with VASP.", "The gap in r²SCAN is usually too narrow, but the 4f levels that are left out, above all Pr's and Tb's, can really lie inside a wide gap, and make the real one narrower still."], "caution": "The crystal's structure or ground state is in some doubt; see the notes after the results.", "values": {"mean_charges_e": {"Na": 0.87, "Nd": 1.96, "S": -1.41}, "mean_basin_volumes_Å3": {"Na": 9.6, "Nd": 19.0, "S": 34.6}}, "structure": {"cell": {"a": 4.123, "c": 19.941}, "sites": [["Na", "3a", 0, 0, 0], ["Nd", "3b", 0, 0, 0.5], ["S", "6c", 0, 0, 0.2452]], "relaxed_in": "r²SCAN", "starting_structure": "a calculated one from the Materials Project"}, "ground_state": {"method": "r²SCAN", "program": "our DFT code", "energy_above_hull_meV_per_atom": 0, "magnetic_order_without_4f_moments": "none"}, "notes_on_the_results": {"notes": ["The remaining notes are on the crystal's structure and ground state.", "Only estimates put some other structures of this formula higher, so one may still be lower. They rest partly on a stored DFT result in VASP's r²SCAN, shifted by a fit to the scale of our DFT code's r²SCAN, and partly on a structure that a learned potential relaxed, and DFT didn't."]}, "run_times": {"this_property": ["Our DFT code, r²SCAN single point with Bader charges (4 atoms, 500 k-points): 7 s on 4 vCPUs (AMD EPYC)."]}}